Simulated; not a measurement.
{"formula": "Li4ThSe4", "space_group": "C2/m", "property": "refractive index and optical absorption", "method": {"name": "r²SCAN by independent particles, moved to HSE06's gap, without excitons, local fields, phonons or spin–orbit coupling", "program": "dft", "known_error": "In our tests on 54 crystals with direct gaps over 1.2 eV, it missed the refractive index measured below the gap by 3% on average, while Abbe numbers were about a quarter too high, and absorption near the edge was often only half the measured."}, "notes": ["The onsets share the error of HSE06's gap. In our tests on 150 semiconductors to which it gave 1 to 4 eV, HSE06 missed the measured gap by 0.3 eV on average, and was up to about 1 eV too narrow in ionic ones.", "Coordinates of k are in the reciprocal axes of the conventional cell.", "The remaining notes are on the crystal's structure and ground state.", "The gap in r²SCAN is typically 20 to 30% too narrow, by our tests."], "structure": {"cell": {"a": 13.313, "b": 4.153, "c": 9.954, "beta": 125.91}, "sites": [["Li", "4i", 0.2046, 0, 0.811], ["Li", "4i", 0.3446, 0, 0.624], ["Th", "2a", 0, 0, 0], ["Se", "4i", 0.2408, 0, 0.313], ["Se", "4i", 0.4185, 0, 0.1226]], "relaxed_in": "r²SCAN", "starting_structure": "a calculated one from the Alexandria database"}, "values": {"refractive_index_at_long_wavelengths": 2.23, "electronic_permittivity": 4.98, "refractive_index_at_589_nm": 2.37, "refractive_index_at_589_nm_by_polarisation": {"at 47° from c": 2.34, "at 11° from a": 2.35, "along b": 2.41}, "birefringence_at_long_wavelengths": 0.06, "birefringence_at_589_nm": 0.07, "abbe_number": 11, "onset_of_direct_absorption_at_1_per_μm_eV": 2.96, "onset_above_band_gap_eV": 0.15, "onset_of_direct_absorption_at_10_per_μm_eV": 3.73, "direct_absorption_at_589_nm_per_μm": 0, "efficiency_of_an_ideal_solar_cell_0.5_μm_thick_by_direct_absorption_percent": 4.7}, "ground_state": {"method": "r²SCAN", "program": "dft", "energy_above_hull_meV_per_atom": 30, "magnetic_order": "none"}, "notes_on_the_results": {"notes": ["Every transition is moved up by 0.32 eV, which makes the least direct gap 2.92 eV, as in HSE06. The band gap in HSE06 is 2.81 eV, and without phonons nothing is absorbed between the two.", "The transition across r²SCAN's least direct gap, at a point near k = (0.84, 0, 0.12), is weak: its Kane energy 2|p|²/m is 0.23 eV, as a mean over polarisations. The first transition at that point whose mean Kane energy is 1 eV or more lies 0.91 eV higher.", "Some polarisation reaches 1 per μm at 2.92 eV, and at 3.68 eV all of them do, a spread of 0.76 eV. The first polarisation lies at 24° from a and the last at 59° from c, 89° apart.", "Up to 10 eV, the mean ε₂, smoothed by 0.1 eV, has peaks of 8.0 at 5.0 eV and 7.7 at 7.4 eV.", "Sunlight (AM1.5G) offers 3.0 mA/cm² above the band gap of 2.81 eV, of which a film 500 nm thick on a mirror, with no reflection at its front, absorbs 2.0 by direct transitions. With only the radiative loss of a perfect absorber with that gap, a film's efficiency would be 4.7%."]}, "run_times": {"this_property": ["HSE06 single point with band energies (9 atoms, 60 k-points, bands at 8 k-points): 38 s on 16 vCPUs (Intel Xeon).", "r²SCAN single point with independent-particle optics (9 atoms, 81 k-points, 98 bands, k·p interpolation between the k-points): 27 s on 4 vCPUs (AMD EPYC).", "r²SCAN single point with independent-particle optics (9 atoms, 81 k-points, 1 k-point for the optics, 31 empty bands): 9 s on 4 vCPUs (AMD EPYC).", "Together these used 13 vCPU-minutes."]}}